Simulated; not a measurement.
{"material": "amorphous Zr₉₀La₁₀ oxynitride with 50% N", "family": "amorphous high-κ oxides", "design": {"base": "Zr", "second": "La", "second_percent": 10, "third": null, "third_percent": 0, "fourth": null, "fourth_percent": 0, "nitrogen": 50}, "nominal_atomic_percent": {"La": 3.91, "N": 30.47, "O": 30.47, "Zr": 35.16}, "method": "One cell of this glass, which learned potentials quenched from the melt and DFT then relaxed. One cell's values scatter about the glass's. Springs kept the hot anions from pairing. So fast a quench leaves more disorder than a real glass has, and the composition may really crystallise or unmix. VASP then calculated the cells in r²SCAN+rVV10 at one k-point, without spin. A cell counts as relaxed if no force is over 0.15 eV/Å. A learned potential proposes how the ions follow a strain or a field, and directions in which it slides are pinned. That can leave one cell's modulus a fifth too high. The moduli are Voigt's averages, an upper bound. Neighbours are counted within 1.32 times the cation's usual distance to its three nearest anions, and their means are over the cations. The mean bond length averages each kind of bond's median. The formation energy is from the elements' crystals and molecules, whose runs had their own cutoff and k-meshes, with no correction. The electrons' responses are plain r²SCAN's. The spectrum is of independent electrons on a finer mesh, with the empty bands raised by HSE06's shift. Tauc's line is fitted where α is 30,000 to 200,000 per cm, and no gap is given where it ends well below the cells' lowest transitions. The index is at 633 nm, from ε∞ in a finite field, with that spectrum's dispersion.", "check_against_measurements": {"summary": "Against measurements on dense films and bulk glasses of oxides and oxynitrides, this method's mean error, and its root-mean-square error in a change, were: density 1% low and 5% (45 cases); Young's modulus 18% low and 21% (29 cases); index 1% high and 3% (34 cases); dielectric constant κ 3% low and 37% (76 cases); Tauc gap 13% low and 23% (31 cases, and 1 with no value). Over amorphous materials of all sorts, they were 1% high and 2% for 50 bond lengths, and 1% high and 13% for 53 coordination numbers. No formation energy or thermal conductivity was compared.", "properties": {"density": {"bar": "met", "least_change_taken_as_resolved": "12%"}, "Young's modulus": {"bar": "missed, with an error in a change of 21% (23% among films), against a bar of 11% and 64% for predicting no change", "least_change_taken_as_resolved": "26%"}, "refractive index": {"bar": "missed, with an error in a change of 4.1% among films, against a bar of 3.5% and 19% for predicting no change", "least_change_taken_as_resolved": "7%"}, "dielectric constant κ": {"bar": "missed, with an error in a change of 37% (45% among films), against a bar of 15% and 90% for predicting no change", "least_change_taken_as_resolved": "57%"}, "Tauc gap": {"bar": "missed, with an error in a change of 23%, against a bar of 9% and 39% for predicting no change", "least_change_taken_as_resolved": "26%"}, "mean bond length": {"bar": "missed, with an error in a change of 2.7% among films, against a bar of 2% and 22% for predicting no change", "least_change_taken_as_resolved": "4%"}, "mean coordination number": {"bar": "missed, with an error in a change of 13% (15% among films), against a bar of 10% and 69% for predicting no change", "least_change_taken_as_resolved": "17%"}}}, "known_limit": "In the comparison with measurements, five of nine films with much La or Zr had a calculated κ of 1.6 to 1.8 times the measured one, though two of LaLuO₃ had a third too little. So a rise in κ that comes from adding either may not be real.", "atoms_in_the_cell": {"La": 4, "N": 30, "O": 31, "Zr": 35}, "density_g_per_cm3": 5.763, "youngs_modulus_gpa": 154.13, "mean_coordination": 5.897, "mean_bond_length_angstrom": 2.199, "formation_energy_ev_per_atom": -2.678, "bulk_modulus_gpa": 130.874, "shear_modulus_gpa": 59.112, "failures": [], "structure_from_the_learned_potential": {"cubic_cell_side_angstrom": 11.026, "positions_angstrom": {"La": [[1.369, 4.631, 0.61], [3.148, 0.851, 1.735], [3.777, 4.311, 4.16], [0.885, 4.503, 6.357]], "N": [[8.295, 9.268, 7.712], [10.01, 6.055, 7.398], [9.117, 1.731, 2.292], [2.139, 8.988, 3.48], [2.102, 0.285, 8.814], [7.98, 4.083, 7.934], [10.664, 3.118, 7.974], [5.497, 6.311, 9.09], [7.278, 2.732, 10.77], [10.671, 0.249, 10.611], [2.808, 8.432, 9.546], [5.645, 7.572, 1.27], [5.415, 4.932, 0.505], [2.319, 6.379, 7.129], [0.071, 5.978, 10.128], [8.699, 6.898, 2.259], [7.903, 10.835, 10.71], [2.81, 9.601, 6.521], [1.521, 3.709, 4.22], [3.691, 6.873, 4.41], [7.311, 3.885, 2.398], [5.203, 3.294, 8.638], [1.345, 0.825, 5.543], [0.022, 9.198, 5.599], [0.088, 8.833, 8.453], [8.387, 5.277, 10.773], [4.786, 1.381, 10.801], [7.375, 1.195, 7.729], [7.648, 9.901, 2.252], [10.406, 9.545, 2.685]], "O": [[2.606, 3.457, 7.947], [4.25, 2.573, 5.7], [4.658, 0.622, 7.618], [5.541, 8.861, 7.067], [7.212, 6.873, 6.801], [10.745, 8.69, 0.102], [5.679, 9.408, 9.604], [6.18, 1.478, 2.651], [7.245, 3.516, 5.441], [0.213, 6.508, 1.768], [10.487, 3.287, 10.653], [4.91, 10.073, 1.823], [6.463, 0.914, 5.198], [2.105, 9.903, 0.919], [8.148, 8.149, 10.24], [9.753, 4.387, 4.923], [6.414, 6.131, 3.978], [3.98, 0.234, 3.949], [2.854, 7.097, 1.4], [10.466, 4.101, 2.283], [2.824, 5.589, 9.882], [3.808, 3.112, 2.127], [9.092, 7.071, 4.928], [7.759, 9.74, 4.972], [4.944, 5.219, 6.295], [0.699, 6.495, 4.656], [9.457, 1.768, 5.046], [2.056, 2.459, 10.571], [0.892, 1.04, 2.705], [10.201, 0.5, 7.961], [5.451, 8.799, 4.206]], "Zr": [[9.772, 4.7, 9.048], [9.749, 8.036, 6.753], [1.372, 7.049, 8.855], [3.853, 5.065, 8.021], [0.371, 1.805, 9.499], [11.011, 2.563, 3.695], [9.386, 10.997, 1.358], [5.509, 7.097, 5.45], [9.169, 2.089, 7.036], [3.852, 9.693, 8.27], [8.763, 8.664, 3.512], [5.969, 2.652, 6.816], [0.766, 10.414, 4.023], [6.661, 4.548, 9.664], [4.378, 6.614, 10.877], [2.096, 7.768, 5.41], [9.355, 9.896, 9.437], [6.445, 9.414, 0.617], [6.773, 7.906, 8.61], [8.864, 3.4, 0.976], [6.847, 5.933, 1.99], [6.622, 1.14, 9.766], [1.078, 8.333, 1.788], [6.909, 10.439, 6.657], [5.641, 2.948, 1.204], [0.84, 10.473, 7.072], [3.54, 1.986, 9.199], [6.086, 10.627, 3.556], [3.377, 0.703, 5.722], [9.59, 6.921, 0.293], [10.242, 5.823, 3.52], [8.311, 5.252, 6.222], [1.306, 9.858, 10.141], [7.686, 2.333, 3.763], [4.037, 8.175, 2.787]]}}, "structure_relaxed_by_dft": {"cubic_cell_side_angstrom": 11.036, "positions_angstrom": {"La": [[1.374, 4.618, 0.53], [3.044, 0.912, 1.646], [3.741, 4.297, 4.127], [0.888, 4.503, 6.369]], "N": [[8.244, 9.294, 7.898], [9.982, 6.086, 7.344], [9.117, 1.752, 2.289], [2.141, 8.976, 3.482], [2.052, 0.3, 8.846], [7.935, 4.112, 7.92], [10.63, 3.132, 7.932], [5.489, 6.328, 9.114], [7.271, 2.752, 10.77], [10.648, 0.294, 10.638], [2.728, 8.496, 9.52], [5.656, 7.566, 1.37], [5.434, 4.967, 0.52], [2.322, 6.401, 7.106], [0.063, 6.005, 10.076], [8.724, 6.87, 2.235], [7.9, 10.869, 10.805], [2.841, 9.671, 6.519], [1.597, 3.551, 4.327], [3.782, 6.92, 4.42], [7.339, 3.884, 2.402], [5.172, 3.359, 8.667], [1.267, 0.793, 5.562], [0.16, 9.085, 5.656], [0.012, 8.863, 8.493], [8.408, 5.285, 10.756], [4.773, 1.42, 10.798], [7.314, 1.177, 7.701], [7.606, 9.984, 2.351], [10.383, 9.486, 2.746]], "O": [[2.607, 3.501, 7.916], [4.398, 2.539, 5.604], [4.532, 0.737, 7.653], [5.565, 8.917, 7.111], [7.283, 6.941, 6.823], [10.687, 8.749, 0.143], [5.623, 9.413, 9.689], [6.071, 1.579, 2.657], [7.399, 3.389, 5.505], [0.205, 6.496, 1.693], [10.478, 3.315, 10.619], [4.842, 10.068, 1.748], [6.697, 0.706, 5.042], [2.048, 9.915, 0.933], [8.066, 8.181, 10.366], [9.821, 4.346, 4.887], [6.608, 6.138, 4.111], [3.858, 0.273, 3.918], [2.873, 7.125, 1.426], [10.579, 4.051, 2.267], [2.838, 5.654, 9.876], [3.736, 3.176, 2.046], [9.184, 6.979, 4.874], [8.298, 9.443, 5.342], [5.0, 5.219, 6.318], [0.828, 6.429, 4.52], [9.514, 1.7, 5.026], [2.032, 2.473, 10.573], [0.79, 0.965, 2.667], [10.166, 0.512, 7.957], [5.616, 8.881, 4.28]], "Zr": [[9.753, 4.733, 8.987], [9.626, 8.12, 6.694], [1.32, 7.094, 8.816], [3.865, 5.13, 8.033], [0.33, 1.813, 9.47], [11.032, 2.525, 3.717], [9.467, 11.015, 1.414], [5.568, 7.128, 5.491], [9.127, 2.111, 6.988], [3.831, 9.765, 8.292], [8.69, 8.63, 3.501], [5.973, 2.715, 6.888], [0.748, 10.369, 4.053], [6.682, 4.58, 9.655], [4.407, 6.612, 10.94], [2.095, 7.772, 5.415], [9.342, 9.896, 9.525], [6.508, 9.38, 0.638], [6.743, 7.954, 8.665], [8.877, 3.391, 0.96], [6.884, 5.921, 2.064], [6.63, 1.123, 9.797], [1.094, 8.319, 1.79], [7.026, 10.368, 6.599], [5.616, 2.98, 1.169], [0.815, 10.473, 7.098], [3.527, 2.027, 9.186], [5.868, 10.732, 3.433], [3.304, 0.762, 5.733], [9.589, 6.925, 0.274], [10.299, 5.801, 3.478], [8.323, 5.286, 6.124], [1.266, 9.878, 10.152], [7.702, 2.273, 3.756], [4.058, 8.185, 2.803]]}}, "run_times": ["melt and quench on the learned potential PET-MAD-S 1.6 (with VASP's single points, to correct its pressure), 6 runs (95 to 100 atoms): 5,279 to 9,713 s each on 4 vCPUs (AMD EPYC).", "r²SCAN+rVV10 relaxation in VASP, 6 runs (95 to 100 atoms): 577 to 1,634 s each on 16 vCPUs (AMD EPYC, Intel Xeon).", "r²SCAN response to a field in VASP, 4 runs (97 to 100 atoms): 2,014 to 3,707 s each on 16 vCPUs (AMD EPYC, Intel Xeon).", "r²SCAN+rVV10 force constants in VASP, 4 runs (97 to 100 atoms): 648 to 979 s each on 16 vCPUs (AMD EPYC, Intel Xeon).", "r²SCAN+rVV10 elastic constants in VASP, 6 runs (95 to 100 atoms): 903 to 1,453 s each on 16 vCPUs (AMD EPYC, Intel Xeon).", "HSE06 levels in VASP, 4 runs (97 to 100 atoms): 395 to 538 s each on 16 vCPUs (AMD EPYC, Intel Xeon).", "r²SCAN optical spectrum in VASP, 4 runs (97 to 100 atoms): 706 to 1,297 s each on 16 vCPUs (AMD EPYC, Intel Xeon)."]}